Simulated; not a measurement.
{"material": "amorphous Ta₀.₇Ti₀.₃O₂.₃₅ on 4H-SiC", "family": "amorphous insulators on GaN and silicon carbide", "design": {"channel": "4H-SiC", "host": "Ta", "guest": "Ti", "share": 0.3, "nitrogen": 0}, "what": "one cell of amorphous Ta₀.₇Ti₀.₃O₂.₃₅", "formula": "Ta20Ti9O68", "method": "Quenched from the melt with the learned potential PET-MAD, which also gave the vibrations, and relaxed with its cell in r²SCAN (our DFT code). The gap with vibrations is from one snapshot, so its difference from the gap at rest is noisy. A gap is at Γ. It passes over one filled level for every 20 anions, and up to as many empty ones that are spread over fewer than ten atoms. The optical permittivity is from r²SCAN in VASP.", "check_against_measurements": {"summary": "Barriers for holes were compared with 18 photoemission values from three groups, mostly of simple oxides on GaN. A change of insulator within one group's values was 0.63 eV off, against 1.03 eV for predicting no change, but among the metal oxides alone it was hardly better than predicting no change. Barriers for electrons failed the same check (1.6 eV off, no better than no change), and oxynitrides, the interface's own dipole and the other properties are unchecked.", "properties": {"barrier for holes": {"bar": "missed, with an error in a change of 0.63 eV, where 0.5 was allowed and predicting no change gives 1.03", "least_change_taken_as_resolved": "0.65 eV"}}, "failed": {"barrier for electrons": "an error in a change of 1.63 eV, against a bar of 0.50 and 1.60 for predicting no change"}}, "known_limit": "Against 12 measured cases on GaN and SiC, ten of this method's conduction edges were within about 0.8 eV, as often high as low. MgO's was about 3 eV too low, and that of an oxide of Al and Ti 1.5 eV too high. So a change in the barrier for electrons between insulators was no better than predicting none.", "caveats": ["By our own rule, a cell is partly crystallised if its cations' strongest Bragg peak is over half a perfect crystal's. Glassy ones have 0.15 to 0.4 of it, and some lie between.", "The hybrid's gaps of these glasses can miss those of real films by about 2 eV either way. Silica's is 9.9 eV against a measured 8.9 (Afanas'ev and Stesmans, 2000), and MgO's barriers on GaN are 2.3 eV for holes and 0.1 for electrons, against a measured 1.2 and 2.8 (Supardan and colleagues, 2019)."], "quench_ps": 13.8, "partly_crystallised": false, "density_g_cm3": 5.87, "optical_permittivity_zz": 4.207, "gap_ev": {"r2scan": 3.751, "hse06": 4.877, "dielectric_dependent_pbe0": 5.526, "dielectric_dependent_pbe0_with_vibrations": 5.017}, "cations": {"Ta": {"anions_around": 5.7, "median_bond_angstrom": 1.952}, "Ti": {"anions_around": 5.111, "median_bond_angstrom": 1.876}}, "largest_force_left_ev_angstrom": 0.053, "structure_from_learned_potential": {"lattice_angstrom": [[11.342, 0.0, 0.0], [0.0, 11.342, 0.0], [0.0, 0.0, 11.342]], "sites_fractional": [["O", 0.6551, 0.3779, 0.5613], ["Ta", 0.124, 0.9594, 0.8283], ["O", 0.485, 0.4916, 0.713], ["O", 0.852, 0.205, 0.9666], ["Ta", 0.3582, 0.3869, 0.7683], ["O", 0.4778, 0.9966, 0.0078], ["O", 0.4263, 0.3912, 0.487], ["O", 0.4123, 0.9864, 0.2578], ["O", 0.1694, 0.3337, 0.0546], ["O", 0.3249, 0.3174, 0.259], ["O", 0.2052, 0.6588, 0.6064], ["O", 0.9506, 0.9729, 0.7817], ["O", 0.0191, 0.9365, 0.9847], ["O", 0.1949, 0.9112, 0.1688], ["Ta", 0.7203, 0.3829, 0.3726], ["Ta", 0.5225, 0.25, 0.5478], ["O", 0.7319, 0.6659, 0.233], ["O", 0.9271, 0.704, 0.3636], ["Ta", 0.222, 0.8292, 0.6205], ["O", 0.0621, 0.5124, 0.4692], ["O", 0.5565, 0.6019, 0.0747], ["O", 0.7115, 0.9046, 0.6598], ["Ti", 0.3459, 0.0209, 0.4024], ["Ta", 0.7522, 0.1057, 0.2046], ["Ta", 0.837, 0.3916, 0.6459], ["O", 0.0889, 0.1211, 0.1351], ["O", 0.2436, 0.006, 0.9433], ["O", 0.0348, 0.5419, 0.2243], ["O", 0.3785, 0.8087, 0.6887], ["O", 0.607, 0.6947, 0.7308], ["O", 0.3067, 0.4792, 0.8989], ["O", 0.9793, 0.9399, 0.3176], ["Ti", 0.8444, 0.8508, 0.7413], ["Ta", 0.4479, 0.3975, 0.3237], ["O", 0.8624, 0.3759, 0.4706], ["O", 0.7829, 0.2657, 0.7322], ["Ti", 0.1846, 0.2125, 0.2396], ["O", 0.5404, 0.926, 0.5228], ["O", 0.0724, 0.3107, 0.3049], ["Ti", 0.2005, 0.4919, 0.0213], ["O", 0.4194, 0.1367, 0.4868], ["O", 0.304, 0.1411, 0.1086], ["O", 0.1954, 0.995, 0.6847], ["O", 0.6083, 0.4353, 0.2366], ["O", 0.3811, 0.8009, 0.0832], ["Ti", 0.6952, 0.5172, 0.1162], ["O", 0.5396, 0.963, 0.7856], ["O", 0.6144, 0.2065, 0.8749], ["O", 0.7663, 0.547, 0.6536], ["O", 0.8542, 0.7334, 0.8542], ["Ti", 0.9907, 0.4399, 0.3401], ["Ta", 0.0341, 0.9411, 0.1615], ["Ti", 0.7534, 0.3016, 0.8951], ["O", 0.2884, 0.5807, 0.116], ["O", 0.2179, 0.1058, 0.3499], ["O", 0.8732, 0.0273, 0.1192], ["O", 0.6462, 0.1128, 0.0875], ["Ta", 0.5383, 0.8372, 0.6674], ["Ti", 0.9132, 0.6498, 0.2084], ["O", 0.0693, 0.5659, 0.9685], ["Ta", 0.6029, 0.0493, 0.9142], ["O", 0.2374, 0.4174, 0.6656], ["Ta", 0.9224, 0.5869, 0.8914], ["Ta", 0.641, 0.7072, 0.3665], ["O", 0.5467, 0.6984, 0.5264], ["Ta", 0.3474, 0.9684, 0.1072], ["Ta", 0.1976, 0.1828, 0.9777], ["O", 0.8468, 0.4463, 0.8403], ["Ta", 0.4305, 0.6631, 0.1582], ["Ta", 0.604, 0.5646, 0.6174], ["Ta", 0.9371, 0.8425, 0.4559], ["O", 0.5141, 0.7595, 0.2771], ["O", 0.5765, 0.2797, 0.3727], ["O", 0.6591, 0.5464, 0.4329], ["O", 0.1442, 0.8042, 0.785], ["Ta", 0.1094, 0.523, 0.6255], ["O", 0.6545, 0.1424, 0.5572], ["O", 0.8992, 0.7798, 0.6169], ["Ti", 0.9067, 0.0512, 0.9396], ["O", 0.064, 0.1352, 0.8863], ["O", 0.9983, 0.3847, 0.6561], ["O", 0.7581, 0.9833, 0.9035], ["O", 0.6865, 0.0231, 0.3301], ["Ta", 0.6992, 0.9933, 0.501], ["O", 0.6915, 0.4022, 0.0104], ["O", 0.2951, 0.2523, 0.863], ["O", 0.8423, 0.5819, 0.0505], ["O", 0.9758, 0.78, 0.1452], ["O", 0.3024, 0.8949, 0.4838], ["O", 0.785, 0.2488, 0.2765], ["O", 0.088, 0.843, 0.515], ["O", 0.4564, 0.2649, 0.6978], ["O", 0.7401, 0.8222, 0.4291], ["O", 0.015, 0.5897, 0.7442], ["O", 0.4188, 0.5567, 0.2974], ["O", 0.8298, 0.4704, 0.2703], ["O", 0.8641, 0.9932, 0.5092]]}, "structure_after_r2scan": {"lattice_angstrom": [[11.533, -0.251, 0.129], [-0.251, 11.157, -0.223], [0.129, -0.223, 11.307]], "sites_fractional": [["O", 0.6371, 0.3676, 0.634], ["Ta", 0.1192, 0.9643, 0.8257], ["O", 0.4707, 0.4946, 0.7373], ["O", 0.8382, 0.1976, 0.9791], ["Ta", 0.3407, 0.3946, 0.7769], ["O", 0.4505, 0.0334, 0.9849], ["O", 0.4604, 0.4189, 0.5079], ["O", 0.4064, 0.0012, 0.2459], ["O", 0.1644, 0.3497, 0.0672], ["O", 0.3474, 0.3269, 0.2876], ["O", 0.2046, 0.6644, 0.6019], ["O", 0.9508, 0.9716, 0.7789], ["O", 0.0136, 0.9375, 0.9818], ["O", 0.1907, 0.9081, 0.1545], ["Ta", 0.7424, 0.3793, 0.3483], ["Ta", 0.5245, 0.2492, 0.5618], ["O", 0.7311, 0.6417, 0.234], ["O", 0.9308, 0.7038, 0.3548], ["Ta", 0.2247, 0.8366, 0.6148], ["O", 0.0749, 0.5321, 0.4589], ["O", 0.5537, 0.6104, 0.0608], ["O", 0.7077, 0.8968, 0.6586], ["Ti", 0.3423, 0.0247, 0.3952], ["Ta", 0.7474, 0.0898, 0.1985], ["Ta", 0.8247, 0.3853, 0.6491], ["O", 0.0874, 0.1238, 0.1471], ["O", 0.2314, 0.0165, 0.946], ["O", 0.062, 0.5605, 0.1951], ["O", 0.3759, 0.8099, 0.6782], ["O", 0.6006, 0.6837, 0.7327], ["O", 0.2835, 0.4904, 0.91], ["O", 0.9868, 0.9404, 0.3187], ["Ti", 0.8372, 0.8478, 0.7426], ["Ta", 0.4782, 0.4098, 0.3397], ["O", 0.8123, 0.3306, 0.4825], ["O", 0.8027, 0.247, 0.7367], ["Ti", 0.2046, 0.2198, 0.2533], ["O", 0.5451, 0.9073, 0.5189], ["O", 0.0954, 0.3227, 0.3074], ["Ti", 0.1878, 0.5125, 0.0414], ["O", 0.4224, 0.1372, 0.4795], ["O", 0.2964, 0.1568, 0.1167], ["O", 0.1983, 0.0027, 0.6845], ["O", 0.6207, 0.4208, 0.2191], ["O", 0.3978, 0.8155, 0.0789], ["Ti", 0.6801, 0.5196, 0.095], ["O", 0.5405, 0.9333, 0.7962], ["O", 0.6191, 0.1909, 0.8663], ["O", 0.7615, 0.5448, 0.6455], ["O", 0.8529, 0.7319, 0.8545], ["Ti", 0.0328, 0.4657, 0.3184], ["Ta", 0.0352, 0.9505, 0.1608], ["Ti", 0.7568, 0.2906, 0.8909], ["O", 0.2988, 0.5913, 0.1363], ["O", 0.2153, 0.1099, 0.3599], ["O", 0.8714, 0.0173, 0.1205], ["O", 0.6375, 0.0605, 0.0883], ["Ta", 0.5375, 0.8198, 0.6635], ["Ti", 0.9128, 0.6484, 0.1992], ["O", 0.0653, 0.578, 0.9677], ["Ta", 0.6007, 0.038, 0.9152], ["O", 0.226, 0.4223, 0.6692], ["Ta", 0.9245, 0.59, 0.8888], ["Ta", 0.6332, 0.6926, 0.3657], ["O", 0.5472, 0.6749, 0.5246], ["Ta", 0.34, 0.9773, 0.0962], ["Ta", 0.1863, 0.1934, 0.9895], ["O", 0.8491, 0.4439, 0.834], ["Ta", 0.4415, 0.6795, 0.1573], ["Ta", 0.5955, 0.5429, 0.6239], ["Ta", 0.9386, 0.8429, 0.4574], ["O", 0.5346, 0.7786, 0.2714], ["O", 0.5902, 0.2865, 0.3893], ["O", 0.6626, 0.52, 0.4281], ["O", 0.1439, 0.8087, 0.7831], ["Ta", 0.1078, 0.5251, 0.6216], ["O", 0.6421, 0.1327, 0.5723], ["O", 0.8932, 0.777, 0.6148], ["Ti", 0.9017, 0.0458, 0.9389], ["O", 0.0548, 0.1437, 0.8973], ["O", 0.9844, 0.3944, 0.6248], ["O", 0.759, 0.9714, 0.8954], ["O", 0.696, 0.0245, 0.3383], ["Ta", 0.6979, 0.9871, 0.5069], ["O", 0.6764, 0.4033, 0.9842], ["O", 0.2849, 0.2601, 0.8754], ["O", 0.8378, 0.5714, 0.0482], ["O", 0.9615, 0.783, 0.1385], ["O", 0.3038, 0.8924, 0.4734], ["O", 0.7819, 0.2497, 0.2356], ["O", 0.0856, 0.8469, 0.5177], ["O", 0.4245, 0.2638, 0.6931], ["O", 0.7389, 0.8088, 0.4258], ["O", 0.0166, 0.5938, 0.7425], ["O", 0.4668, 0.5725, 0.3005], ["O", 0.8738, 0.4705, 0.2891], ["O", 0.862, 0.9905, 0.5115]]}, "run_times": ["r²SCAN and HSE06 on the channel's crystal in our DFT code (8 atoms): 8 s on 16 vCPUs (Intel Xeon).", "melt, quench and vibrations of the glass with PET-MAD, 6 runs (97 atoms): 1,392 to 2,177 s each on 4 vCPUs (AMD EPYC).", "r²SCAN relaxation of the glass in our DFT code, 6 runs (97 atoms): 193 to 1,051 s each on 16 vCPUs (AMD EPYC, Intel Xeon).", "levels of the glass in our DFT code, once with HSE06 and twice with dielectric-dependent PBE0, 6 runs (97 atoms): 262 to 552 s each on 16 vCPUs (AMD EPYC, Intel Xeon).", "melt and quench of the insulator on the channel with PET-MAD, 10 runs (274 atoms): 732 to 4,322 s each on 16 vCPUs (AMD EPYC, Intel Xeon).", "r²SCAN relaxation of the stack in our DFT code, 10 runs (370 atoms): 212 to 464 s each on 16 vCPUs (AMD EPYC)."]}